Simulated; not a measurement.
{"formula": "Sc4MgPdZn2", "space_group": "R-3m", "property": "relaxed structure and formation energy", "method": {"name": "r²SCAN", "program": "dft", "known_error": "On alloys and other crystals with few anions or none in our tests, it missed measured formation enthalpies by 0.05 eV per atom and volumes by 1.5% on average. Its competing phases and elements may have used any of our builds. Put on one zero, their energies agreed within 0.13 meV per atom in nine of ten, but about one magnetic run in fifty ended in another state."}, "notes": ["A learned potential took the relaxation's first steps, and DFT finished it. No distortion of lower symmetry was looked for, except any that an order of spins or orbitals brings, so the crystal may be unstable against one.", "The hull is built from a list of measured and predicted phases of these elements, in the same method. Most of those were relaxed by a learned potential and then loosely by DFT, which in a few left the potential's cell as it was.", "In our tests the cohesive energies of 22 transition metals missed by 0.4 eV per atom on average, and a compound carries its elements' errors in proportion.", "The states at the Fermi level are averaged over about 0.1 eV.", "A label such as Sc1 counts that element's sites, in the structure's order.", "Our list of phases has no other structure of this formula, so none was compared."], "structure": {"cell": {"a": 4.782, "c": 23.386}, "sites": [["Sc", "6c", 0, 0, 0.1307], ["Sc", "6c", 0, 0, 0.3834], ["Mg", "3a", 0, 0, 0], ["Pd", "3b", 0, 0, 0.5], ["Zn", "6c", 0, 0, 0.2591]], "relaxed_in": "r²SCAN", "before_relaxation": {"source": "a calculated one from the Alexandria database", "space_group": "R-3m", "cell": {"a": 4.8, "c": 23.5}, "sites": [["Sc", "6c", 0, 0, 0.1302], ["Sc", "6c", 0, 0, 0.3827], ["Mg", "3a", 0, 0, 0], ["Pd", "3b", 0, 0, 0.5], ["Zn", "6c", 0, 0, 0.2588]]}}, "values": {"formation_energy_eV_per_atom": -0.435, "energy_above_hull_meV_per_atom": 21, "cohesive_energy_eV_per_atom": 3.54, "band_gap_eV": 0.0, "states_at_fermi_level_per_eV_per_atom": 0.64, "unenhanced_sommerfeld_coefficient_mJ_per_K2_per_mol_of_atoms": 1.52, "density_g_per_cm3": 4.75, "volume_Å3_per_atom": 19.3, "magnetic_order": "none", "dimensions_of_bonding": 3, "is_polar": false, "nearest_neighbours_Å": {"Sc–Pd": 2.73, "Sc–Zn": 2.82, "Sc–Mg": 3.0}, "neighbours": {"Sc1": "3 Pd at 2.89 Å, 4 Zn (1 at 3.00 and 3 at 3.06 Å), 1 Mg at 3.06 Å and 6 Sc (3 at 3.23 and 3 at 3.34 Å)", "Sc2": "1 Pd at 2.73 Å, 4 Zn (3 at 2.82 and 1 at 2.91 Å), 3 Mg at 3.00 Å and 6 Sc (3 at 3.34 and 3 at 3.62 Å)", "Mg": "8 Sc (6 at 3.00 and 2 at 3.06 Å) and 6 Zn at 3.26 Å", "Pd": "8 Sc (2 at 2.73 and 6 at 2.89 Å) [cube]", "Zn": "8 Sc at 2.82 to 3.06 Å and 3 Mg at 3.26 Å"}, "shortest_distances_of_other_pairs_Å": {"Pd–Zn": 3.51}, "lowest_mixture_of_other_formulas": [{"formula": "Sc5Mg4Pd2", "space_group": "Pbam", "share_of_atoms": 0.344, "formation_energy_eV_per_atom": -0.387, "structure_is_by_analogy": true}, {"formula": "ScZn", "space_group": "Pm-3m", "share_of_atoms": 0.312, "formation_energy_eV_per_atom": -0.407, "structure_is_from": "the Materials Project"}, {"formula": "Sc4PdZn3", "space_group": "P4/mmm", "share_of_atoms": 0.25, "formation_energy_eV_per_atom": -0.535, "structure_is_from": "Alexandria"}, {"formula": "Sc2Pd", "space_group": "Fd-3m", "share_of_atoms": 0.094, "formation_energy_eV_per_atom": -0.662, "structure_is_from": "the Materials Project"}], "energy_above_that_mixture_meV_per_atom": 21}, "notes_on_the_results": {"notes": ["The formation energy is relative to hcp Sc (ferromagnetic in r²SCAN, unlike the real metal; the moments lower that metal by about 40 meV per Sc atom), hcp Mg, fcc Pd (ferromagnetic in r²SCAN, unlike the real metal; the moments lower that metal by about 10 meV per Pd atom) and hcp Zn.", "No lower state came from starting with parallel or opposed spins."]}, "run_times": {"relaxation_and_ground_state": ["The learned potential PET-MAD, first guess at the structure, which DFT may not use (8 atoms): 16 s on 4 vCPUs (AMD EPYC).", "r²SCAN single point, 11 runs: from 9 s (8 atoms, 64 k-points, spin-polarised) to 19 s (8 atoms, 784 k-points) on 4 vCPUs (AMD EPYC), summing to 2.5 min.", "r²SCAN relaxation (8 atoms, 256 k-points, 5 steps): 15 s on 4 vCPUs (AMD EPYC).", "r²SCAN single point with band energies (8 atoms, 256 k-points, bands at 154 k-points): 17 s on 4 vCPUs (AMD EPYC).", "Together these used 13 vCPU-minutes."]}}